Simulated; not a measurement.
{"formula": "CeCu2Si2", "space_group": "I4/mmm", "property": "the elastic constants, and the bulk, shear and Young's moduli", "method": {"name": "small strains, starting from the crystal as relaxed in RPBE", "program": "our DFT code", "run_in": "RPBE", "as_run": ["Our DFT code strained the relaxed crystal, in RPBE."], "in_general": "The cell is strained slightly along each independent direction, its atoms are relaxed, and the elastic constants are read from the stresses, in the ground state's own method and magnetic order. The moduli are Hill's means for a dense polycrystal at 0 K. They say how a perfect crystal gives at first, and nothing of when it yields or breaks. Our DFT code, VASP or ABINIT gives the forces and stresses, and our own scripts fit the constants to them. Outside our DFT code they also relax the atoms, and they correct VASP's stress for its cutoff."}, "notes": ["Our DFT code strained the relaxed crystal, in RPBE."], "values": {"bulk_modulus_in_GPa": 104, "shear_modulus_in_GPa": 71, "Young's_modulus_in_GPa": 173}, "structure": {"cell": {"a": 4.117, "c": 9.93}, "sites": [["Ce", "2a", 0, 0, 0], ["Cu", "4d", 0, 0.5, 0.25], ["Si", "4e", 0, 0, 0.3799]], "relaxed_in": "RPBE", "starting_structure": "a measured one from the Crystallography Open Database"}, "notes_on_the_results": {"notes": ["Elastic constants in GPa (atoms relaxed under strains of about 2%, x along a and y in the plane of a and b): C₁₁ = 194, C₁₂ = 43.2, C₁₃ = 72.5, C₃₃ = 175, C₄₄ = 87.8, C₆₆ = 61.6.", "A polycrystal, by Hill's mean: bulk modulus 104 GPa, shear modulus 70.7 GPa, Young's modulus 173 GPa, Poisson's ratio 0.22."]}, "run_times": {"this_calculation": ["Our DFT code, RPBE relaxation in a fixed cell for the elastic constants, 5 runs (10 atoms, 2,023 k-points, spin-polarised): from 55 s (2 steps) to 6.4 min (5 steps) on 16 vCPUs (AMD EPYC), summing to 17 min."]}}